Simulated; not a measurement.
{"formula": "Ag3SF", "space_group": "R3", "property": "band gap", "method": {"name": "HSE06, without phonons or spin–orbit coupling, but for the values that name the coupling", "program": "dft", "known_error": "In our tests on 80 compounds of Cu or Ag, HSE06 missed the measured gap by 0.35 eV on average, and was usually too narrow."}, "notes": ["HSE06's band edges were sought on its k-mesh, at points where the ground state's bands lie at or near their edges, and where its own levels pointed to a narrower gap. So a place that symmetry doesn't fix is usually taken from those bands, and is only rough.", "Coordinates of k are in the reciprocal axes of the conventional cell."], "caution": "The crystal's structure or ground state is in some doubt; see the notes after the results.", "structure": {"cell": {"a": 6.124, "c": 8.911}, "sites": [["Ag", "9b", 0.0073, 0.2827, 0], ["S", "3a", 0, 0, 0.2002], ["F", "3a", 0, 0, 0.6123]], "relaxed_in": "r²SCAN", "starting_structure": "a calculated one, made by putting other elements into a structure from the Materials Project or the Crystallography Open Database and relaxing it with the learned potential PET-OMat"}, "values": {"band_gap_eV": 1.49, "gap_type": "indirect", "valence_top_at": "near k = (0.19, 0, 0.48)", "conduction_bottom_at": "Γ", "least_direct_gap_eV": 1.67, "least_direct_gap_at": "near k = (0, 0, 0.09)", "band_gap_with_spin_orbit_eV": 1.43}, "ground_state": {"method": "r²SCAN", "program": "dft", "energy_above_hull_meV_per_atom": 27, "band_gap_eV": 0.73, "magnetic_order": "none"}, "notes_on_the_results": {"notes": ["The gap with spin–orbit coupling is HSE06's, less the 0.06 eV that the coupling takes from the gap in r²SCAN on this structure.", "The remaining notes are on the crystal's structure and ground state.", "The crystal's relaxation moved far from the starting structure.", "Another structure of this formula, one from Alexandria in space group P2_1/c, lies 20 meV per atom below the crystal."]}, "run_times": {"this_property": ["HSE06 single point with band energies (5 atoms, 175 k-points, bands at 4 k-points): 24 s on 16 vCPUs (AMD EPYC).", "r²SCAN+SOC single point with band energies (5 atoms, 175 k-points, with a search for the band edges over many further k-points): 14 s on 16 vCPUs (AMD EPYC).", "Together these used 10 vCPU-minutes.", "Of these, the runs added for a study of the band edges with spin–orbit coupling (methods run: r²SCAN+SOC) used 3.7 vCPU-minutes.", "A calculation may also rest on runs that weren't added for it."]}}